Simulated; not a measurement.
{"formula": "AgN2HO6", "space_group": "C2/c", "property": "refractive index and optical absorption", "method": {"name": "r²SCAN+rVV10 by independent particles, moved to HSE06's gap, without excitons, local fields, phonons or spin–orbit coupling", "program": "dft", "known_error": "In our tests on 54 crystals with direct gaps over 1.2 eV, it missed the refractive index measured below the gap by 3% on average, while Abbe numbers were about a quarter too high, and absorption near the edge was often only half the measured."}, "notes": ["Local fields, which are strong in a molecule or a molecular ion, would lower the index most along its bonds, and can halve the birefringence.", "The nitrate ion also absorbs light near 4.1 eV, by an excitation within the ion, which a band gap leaves out (in water at 303 nm: Holliman et al., 2017, Sci. Rep. 7, 11105).", "Coordinates of k are in the reciprocal axes of the conventional cell.", "The remaining notes are on the crystal's structure and ground state.", "r²SCAN+rVV10 puts Cu's and Ag's filled d levels too high, so such a compound's gap is typically 0.8 to 1.5 eV too narrow, and can close."], "caution": "The crystal's structure or ground state is in some doubt; see the notes after the results.", "values": {"refractive_index_at_long_wavelengths": 1.75, "electronic_permittivity": 3.07, "refractive_index_at_589_nm": 1.79, "refractive_index_at_589_nm_by_polarisation": {"at 20° from a": 1.6, "along b": 1.8, "at 67° from c": 1.95}, "birefringence_at_long_wavelengths": 0.323, "birefringence_at_589_nm": 0.353, "abbe_number": 29, "onset_of_direct_absorption_at_1_per_μm_eV": 4.62, "onset_above_band_gap_eV": 0.1, "onset_of_direct_absorption_at_10_per_μm_eV": 4.65, "direct_absorption_at_589_nm_per_μm": 0, "efficiency_of_an_ideal_solar_cell_0.5_μm_thick_by_direct_absorption_percent": 0.0}, "structure": {"cell": {"a": 11.982, "b": 7.323, "c": 7.362, "beta": 136.56}, "sites": [["Ag", "4e", 0, 0.1688, 0.25], ["N", "8f", 0.2187, 0.44, 0.0597], ["H", "4e", 0, 0.6787, 0.25], ["O", "8f", 0.1197, 0.3102, 0.9869], ["O", "8f", 0.142, 0.0652, 0.7145], ["O", "8f", 0.1733, 0.4384, 0.4015]], "relaxed_in": "r²SCAN+rVV10", "starting_structure": "a calculated one from the Alexandria database"}, "ground_state": {"method": "r²SCAN+rVV10", "program": "dft", "energy_above_hull_meV_per_atom": 33, "magnetic_order": "none"}, "notes_on_the_results": {"notes": ["Every transition is moved up by 1.48 eV, which makes the least direct gap 4.62 eV, as in HSE06. The band gap in HSE06 is 4.53 eV, and without phonons nothing is absorbed between the two.", "The transition across r²SCAN+rVV10's least direct gap, at a point near k = (0.38, 0.36, −0.47), is weak: its Kane energy 2|p|²/m is 0.14 eV, as a mean over polarisations. The first transition at that point whose mean Kane energy is 1 eV or more lies 2.40 eV higher. But absorption is strong just above that gap, so the transition across the least direct gap doesn't describe the edge.", "Some polarisation reaches 1 per μm at 4.62 eV, and at 4.79 eV all of them do, a spread of 0.16 eV. The first polarisation lies at 58° from a and the last at 18° from c, 83° apart.", "Up to 12 eV, the mean ε₂, smoothed by 0.1 eV, has peaks of 3.0 at 5.6 eV, 5.2 at 7.6 eV and 1.2 at 10.8 eV.", "The onsets share the error of HSE06's gap. In our tests on crystals other than halides to which it gave 4 to 6 eV, HSE06 missed 14 measured band gaps by 0.4 eV on average, nearly always too narrow, and 28 edges of absorption by as much, either way.", "The remaining notes are on the crystal's structure and ground state.", "The crystal's relaxation moved far from the starting structure.", "The crystal's strongest bonds, judged by their lengths, formed chains before its relaxation, and now form a three-dimensional network."]}, "run_times": {"this_property": ["HSE06 single point with band energies (20 atoms, 3×3×3 k-mesh, bands at 8 k-points): 30 s on 16 vCPUs (Intel Xeon).", "r²SCAN+rVV10 single point with independent-particle optics (20 atoms, 80 k-points, 119 bands, k·p interpolation between the k-points): 85 s on 4 vCPUs (Intel Xeon).", "r²SCAN+rVV10 single point with independent-particle optics (20 atoms, 80 k-points, 1 k-point for the optics, 30 empty bands): 13 s on 16 vCPUs (Intel Xeon).", "Together these used 17 vCPU-minutes."]}}